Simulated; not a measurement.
{"material": "amorphous Al₀.₇Ti₀.₃O₁.₆₅ on monolayer WSe₂", "family": "amorphous insulators on monolayer channels", "design": {"channel": "WSe2", "host": "Al", "guest": "Ti", "share": 0.3, "nitrogen": 0}, "what": "one periodic stack of amorphous Al₀.₇Ti₀.₃O₁.₆₅ and monolayer WSe₂, with two interfaces", "formula": "Al36Ti16W12H8O90Se24", "method": "A stack is periodic, with one perfect trigonal prismatic sheet of 12 formula units between the two faces of a film of the insulator. The film was melted and quenched alone by the learned potential PET-MAD, with every mass set to 25 u, and four hydrogens on each face, which extra anions balance (two H₂O in an oxide). Restraints kept it within 21 Å, the anions apart, and each hydrogen on an anion near its face. That potential, with D3's dispersion, laid the sheet on the film and set the stack's height. Then r²SCAN+rVV10 relaxed its atoms for up to about eight steps at Γ, and r²SCAN at one other k-point lined up the sheet and the film's middle by the potentials at their atoms. The insulator's edges are medians over 6 cells of the glass alone, which PET-MAD quenched and r²SCAN relaxed. They are from PBE0 with 1/ε∞ of exact exchange, in one snapshot of PET-MAD's zero-point and 300 K vibrations. The sheet is cut from the 2H crystal, as r²SCAN+rVV10 relaxes that. Its edges are the free sheet's in HSE06, each moved as spin–orbit coupling moves r²SCAN's. The code is our DFT code, but for the crystal, the spin–orbit shifts and the glass's ε∞, which are VASP's.", "check_against_measurements": {"summary": "This method failed its check, against 20 barriers for holes by photoemission on MoS₂ and WS₂ of one or more layers. A change of insulator was 1.31 eV off (root mean square), where 0.5 was allowed and predicting no change gives 1.28. The values were 1.0 eV off, and the worst, one each of TiO₂ and ZnO, 2.5 eV. Three changes of channel on silica were 0.95 eV off, against 0.57. Six conduction edges by internal photoemission were from 0.4 eV too low to 1.4 eV too high. These figures are from before hydrogen was tethered to the anions in the melt. The channel's gap, which the barrier for electrons subtracts, is unchecked, as are the density, the permittivity and the bonds.", "properties": {}}, "caveats": ["The barriers rest on the dipoles of the film's faces, which the potential and the assumed amount of hydrogen set, and the standard errors leave that out. The potential feels no long-range field, and nothing keeps a film unpolarised. So a stack's barriers are for the film's middle, between faces whose own can differ by 2 eV. An insulator that is grown on a sheet may meet it quite differently, and its screening of the sheet's gap isn't included.", "A stack has a gap if r²SCAN gives it over 0.3 eV at its one k-point. The others are averaged in, and the mean is unsound if they are the majority.", "By our own rule, a cell is partly crystallised if its cations' strongest Bragg peak is over half a perfect crystal's. Glassy ones have 0.15 to 0.4 of it, and some lie between.", "The hybrid's gaps of these glasses can miss those of real films by about 2 eV either way. Silica's is 9.9 eV against a measured 8.9 (Afanas'ev and Stesmans, 2000).", "The quick quench leaves defects in some films, such as molecules of water, or silicon with under four anions."], "this_stack": {"electron_barrier_ev": -0.278, "hole_barrier_ev": 4.567, "r2scan_gap_at_one_k_point_ev": 0.191}, "mean_of_all_stacks": {"electron_barrier_ev": 0.297, "hole_barrier_ev": 3.999, "percent_with_a_gap": 87.5}, "partly_crystallised": false, "strongest_bragg_peak_of_the_cations": 0.185, "closest_pair_across_without_hydrogen": {"atoms": "Se–O", "angstrom": 3.04}, "hydrogens_on_no_anion": 0, "oxygens_with_two_or_more_hydrogens": 0, "quench_ps": 14.4, "structure_from_learned_potential": {"lattice_angstrom": [[11.424, 0.0, 0.0], [-5.712, 9.894, 0.0], [0.0, 0.0, 26.124]], "sites_fractional": [["W", 0.1797, 0.6636, 0.0586], ["Se", 0.8475, 0.3315, 0.9943], ["Se", 0.8478, 0.3321, 0.1217], ["W", 0.3479, 0.998, 0.0599], ["Se", 0.0143, 0.6658, 0.9947], ["Se", 0.0133, 0.6641, 0.1224], ["W", 0.1802, 0.1656, 0.0593], ["Se", 0.8473, 0.8312, 0.9953], ["Se", 0.8459, 0.831, 0.1226], ["W", 0.347, 0.4976, 0.0587], ["Se", 0.0143, 0.1642, 0.9954], ["Se", 0.0129, 0.1654, 0.1226], ["W", 0.5135, 0.83, 0.0586], ["Se", 0.1808, 0.4979, 0.9946], ["Se", 0.1803, 0.4977, 0.1224], ["W", 0.514, 0.3316, 0.0588], ["Se", 0.1814, 0.9982, 0.9974], ["Se", 0.1789, 0.9979, 0.1225], ["W", 0.6797, 0.6638, 0.0588], ["Se", 0.3463, 0.3303, 0.9951], ["Se", 0.3477, 0.3318, 0.1227], ["W", 0.8471, 0.998, 0.0589], ["Se", 0.5136, 0.6639, 0.9949], ["Se", 0.5135, 0.6643, 0.1225], ["W", 0.681, 0.166, 0.0585], ["Se", 0.3468, 0.8316, 0.9957], ["Se", 0.3471, 0.8294, 0.1223], ["W", 0.8474, 0.4981, 0.0582], ["Se", 0.5122, 0.1634, 0.9953], ["Se", 0.5153, 0.1657, 0.1226], ["W", 0.0125, 0.8304, 0.0591], ["Se", 0.6801, 0.4977, 0.9947], ["Se", 0.6809, 0.4978, 0.1224], ["W", 0.014, 0.3318, 0.0583], ["Se", 0.6806, 0.9981, 0.9952], ["Se", 0.6797, 0.9982, 0.1221], ["Al", 0.3093, 0.3537, 0.6964], ["O", 0.4609, 0.393, 0.7292], ["O", 0.2194, 0.6188, 0.6601], ["Al", 0.0791, 0.2493, 0.6098], ["O", 0.2664, 0.5789, 0.4585], ["Ti", 0.8413, 0.182, 0.72], ["Al", 0.2007, 0.0449, 0.6507], ["O", 0.0951, 0.5788, 0.7507], ["O", 0.0736, 0.4844, 0.8505], ["O", 0.6496, 0.4539, 0.3619], ["Al", 0.5981, 0.0356, 0.3558], ["Al", 0.0174, 0.7799, 0.6503], ["Ti", 0.3609, 0.9272, 0.5551], ["Al", 0.8071, 0.9882, 0.5657], ["O", 0.4188, 0.9375, 0.8054], ["Ti", 0.6326, 0.7152, 0.6288], ["O", 0.5428, 0.0362, 0.2884], ["O", 0.3276, 0.2562, 0.3608], ["O", 0.3834, 0.8112, 0.7134], ["O", 0.9888, 0.1963, 0.8685], ["O", 0.8715, 0.4998, 0.7926], ["Al", 0.127, 0.9347, 0.4714], ["O", 0.4888, 0.1071, 0.5297], ["Al", 0.0491, 0.6003, 0.8171], ["O", 0.4596, 0.6604, 0.6301], ["Al", 0.9677, 0.0407, 0.8679], ["O", 0.5066, 0.2398, 0.2779], ["O", 0.9828, 0.3058, 0.4845], ["Al", 0.6174, 0.9425, 0.4978], ["Ti", 0.5197, 0.9833, 0.7394], ["O", 0.8232, 0.4099, 0.4351], ["Ti", 0.3979, 0.1919, 0.7552], ["O", 0.1306, 0.7647, 0.3165], ["O", 0.3163, 0.5575, 0.5485], ["Al", 0.2786, 0.623, 0.3944], ["Al", 0.3745, 0.4363, 0.5249], ["O", 0.503, 0.5821, 0.4944], ["O", 0.6025, 0.2007, 0.6234], ["O", 0.8953, 0.6358, 0.393], ["O", 0.961, 0.1672, 0.6621], ["O", 0.9927, 0.7716, 0.4834], ["O", 0.6833, 0.6643, 0.5697], ["Al", 0.7877, 0.5909, 0.5706], ["O", 0.3285, 0.9785, 0.2157], ["O", 0.2151, 0.7587, 0.5828], ["Al", 0.2618, 0.1525, 0.5558], ["Ti", 0.8054, 0.2677, 0.4782], ["O", 0.2765, 0.0221, 0.3184], ["O", 0.2535, 0.3844, 0.6365], ["O", 0.9462, 0.2775, 0.7703], ["O", 0.5367, 0.8087, 0.4485], ["O", 0.6906, 0.1589, 0.7626], ["O", 0.6775, 0.22, 0.351], ["Al", 0.6108, 0.782, 0.394], ["O", 0.9364, 0.2354, 0.3591], ["Al", 0.6519, 0.2157, 0.2821], ["O", 0.1923, 0.7239, 0.4033], ["O", 0.2296, 0.8855, 0.5041], ["O", 0.1301, 0.7695, 0.8262], ["O", 0.7685, 0.2914, 0.237], ["O", 0.0837, 0.4028, 0.5813], ["O", 0.6911, 0.668, 0.7724], ["O", 0.1605, 0.1501, 0.6059], ["Ti", 0.2627, 0.8926, 0.3702], ["Al", 0.6072, 0.0462, 0.6227], ["Al", 0.4157, 0.6835, 0.4947], ["O", 0.6661, 0.7071, 0.3376], ["O", 0.5418, 0.2755, 0.8042], ["O", 0.4889, 0.722, 0.2528], ["O", 0.0264, 0.5705, 0.5049], ["Al", 0.053, 0.1738, 0.4947], ["O", 0.7104, 0.7181, 0.4293], ["Al", 0.6302, 0.5287, 0.7304], ["O", 0.2956, 0.044, 0.5924], ["O", 0.9331, 0.6383, 0.6879], ["O", 0.2695, 0.4651, 0.7301], ["O", 0.3255, 0.6542, 0.8067], ["O", 0.7778, 0.9029, 0.6252], ["Ti", 0.906, 0.0732, 0.377], ["O", 0.4533, 0.0902, 0.7193], ["Ti", 0.1223, 0.4621, 0.5162], ["Al", 0.0877, 0.7334, 0.5371], ["O", 0.6951, 0.0969, 0.4601], ["O", 0.4354, 0.9545, 0.3815], ["Ti", 0.712, 0.3084, 0.8011], ["O", 0.4367, 0.6744, 0.3637], ["O", 0.8537, 0.3413, 0.6818], ["O", 0.73, 0.8717, 0.5146], ["O", 0.8408, 0.982, 0.7338], ["O", 0.7055, 0.4226, 0.7183], ["O", 0.1513, 0.0817, 0.502], ["O", 0.2926, 0.9887, 0.8915], ["O", 0.2663, 0.1781, 0.6984], ["Al", 0.011, 0.3789, 0.3215], ["O", 0.4895, 0.8067, 0.891], ["Ti", 0.0447, 0.6279, 0.356], ["Ti", 0.5739, 0.2661, 0.5598], ["O", 0.2688, 0.0692, 0.7936], ["O", 0.684, 0.0378, 0.5647], ["Al", 0.9048, 0.9929, 0.6724], ["Al", 0.5065, 0.6455, 0.3056], ["Al", 0.4569, 0.8141, 0.8278], ["Al", 0.3977, 0.0549, 0.2718], ["Ti", 0.9178, 0.5031, 0.7236], ["Al", 0.1925, 0.0899, 0.356], ["O", 0.9596, 0.71, 0.5865], ["O", 0.206, 0.3315, 0.5047], ["Al", 0.7088, 0.3506, 0.6581], ["Al", 0.2655, 0.9325, 0.8276], ["O", 0.1895, 0.8741, 0.6673], ["O", 0.9644, 0.1297, 0.5548], ["O", 0.4385, 0.9238, 0.6201], ["O", 0.0293, 0.3531, 0.2581], ["Al", 0.2827, 0.5451, 0.6167], ["Ti", 0.4773, 0.3528, 0.3246], ["O", 0.7353, 0.3164, 0.5289], ["Al", 0.7386, 0.6358, 0.378], ["O", 0.4501, 0.8396, 0.5258], ["Al", 0.9006, 0.5932, 0.4644], ["O", 0.1442, 0.522, 0.352], ["O", 0.6678, 0.6275, 0.674], ["Ti", 0.7387, 0.8435, 0.7817], ["O", 0.9631, 0.08, 0.4402], ["Ti", 0.2655, 0.6156, 0.7321], ["O", 0.7902, 0.2845, 0.8544], ["O", 0.0299, 0.0511, 0.3416], ["O", 0.4205, 0.3134, 0.546], ["O", 0.7609, 0.5738, 0.5021], ["Al", 0.7658, 0.3906, 0.3721], ["O", 0.7031, 0.4429, 0.6053], ["Al", 0.6853, 0.6917, 0.4983], ["Al", 0.2904, 0.8005, 0.6519], ["O", 0.5883, 0.8636, 0.7822], ["O", 0.0648, 0.9997, 0.9031], ["O", 0.456, 0.4752, 0.2942], ["Al", 0.9587, 0.3134, 0.8407], ["O", 0.013, 0.9307, 0.6612], ["O", 0.7003, 0.9594, 0.3677], ["O", 0.8277, 0.9088, 0.8399], ["O", 0.9048, 0.4559, 0.3292], ["O", 0.1835, 0.978, 0.4074], ["O", 0.6621, 0.035, 0.6838], ["H", 0.1058, 0.4106, 0.2371], ["H", 0.5032, 0.8122, 0.2532], ["H", 0.8626, 0.3135, 0.2375], ["H", 0.2332, 0.916, 0.2152], ["H", 0.2572, 0.5845, 0.8295], ["H", 0.2879, 0.9215, 0.9148], ["H", 0.5659, 0.8833, 0.9061], ["H", 0.1493, 0.9986, 0.8975]]}, "structure_after_r2scan": {"lattice_angstrom": [[11.424, 0.0, 0.0], [-5.712, 9.894, 0.0], [0.0, 0.0, 26.124]], "sites_fractional": [["W", 0.1623, 0.6197, 0.0604], ["Se", 0.8295, 0.2862, 0.9959], ["Se", 0.8303, 0.2866, 0.1239], ["W", 0.3301, 0.9526, 0.0611], ["Se", 0.9957, 0.6193, 0.9961], ["Se", 0.9951, 0.6183, 0.1245], ["W", 0.1618, 0.1202, 0.0602], ["Se", 0.8288, 0.7859, 0.9963], ["Se", 0.8278, 0.785, 0.1246], ["W", 0.3296, 0.4525, 0.0602], ["Se", 0.9949, 0.1194, 0.9965], ["Se", 0.9956, 0.1199, 0.1245], ["W", 0.4946, 0.7847, 0.0604], ["Se", 0.1627, 0.453, 0.9963], ["Se", 0.1627, 0.4527, 0.1241], ["W", 0.4956, 0.2859, 0.0602], ["Se", 0.1616, 0.9513, 0.9979], ["Se", 0.1603, 0.9521, 0.1235], ["W", 0.6618, 0.6194, 0.0602], ["Se", 0.3286, 0.2853, 0.996], ["Se", 0.3292, 0.2859, 0.1243], ["W", 0.8297, 0.9525, 0.0607], ["Se", 0.4954, 0.6191, 0.9961], ["Se", 0.4954, 0.6187, 0.1244], ["W", 0.6634, 0.1207, 0.0604], ["Se", 0.3285, 0.7861, 0.9966], ["Se", 0.329, 0.785, 0.1246], ["W", 0.8293, 0.4525, 0.0601], ["Se", 0.4964, 0.1194, 0.9967], ["Se", 0.4976, 0.121, 0.1243], ["W", 0.9935, 0.7839, 0.0606], ["Se", 0.6622, 0.4527, 0.9962], ["Se", 0.6624, 0.4525, 0.1241], ["W", 0.9955, 0.2859, 0.0602], ["Se", 0.6632, 0.9531, 0.9973], ["Se", 0.662, 0.9525, 0.1243], ["Al", 0.3184, 0.3653, 0.6943], ["O", 0.4756, 0.4102, 0.7233], ["O", 0.2305, 0.6318, 0.6591], ["Al", 0.0807, 0.2572, 0.6097], ["O", 0.2685, 0.588, 0.4597], ["Ti", 0.8377, 0.1904, 0.7167], ["Al", 0.2029, 0.0516, 0.6515], ["O", 0.1106, 0.5994, 0.7498], ["O", 0.0848, 0.5073, 0.8477], ["O", 0.6508, 0.4624, 0.3613], ["Al", 0.5983, 0.0437, 0.3545], ["Al", 0.0203, 0.7837, 0.6518], ["Ti", 0.3614, 0.938, 0.5547], ["Al", 0.8094, 0.9971, 0.5655], ["O", 0.4256, 0.9485, 0.8053], ["Ti", 0.6484, 0.7262, 0.6308], ["O", 0.5442, 0.0453, 0.2881], ["O", 0.3314, 0.2674, 0.3614], ["O", 0.3909, 0.8227, 0.7126], ["O", 0.9972, 0.2106, 0.8508], ["O", 0.8831, 0.5223, 0.7894], ["Al", 0.1257, 0.9448, 0.4713], ["O", 0.4894, 0.118, 0.528], ["Al", 0.0577, 0.6233, 0.8151], ["O", 0.4727, 0.6587, 0.6357], ["Al", 0.9792, 0.0593, 0.8635], ["O", 0.5033, 0.2457, 0.277], ["O", 0.9872, 0.3171, 0.4838], ["Al", 0.6194, 0.9513, 0.4975], ["Ti", 0.5233, 0.9932, 0.7414], ["O", 0.8236, 0.4199, 0.4351], ["Ti", 0.4098, 0.2075, 0.7538], ["O", 0.13, 0.7761, 0.3188], ["O", 0.3178, 0.5694, 0.551], ["Al", 0.2805, 0.6334, 0.3955], ["Al", 0.3756, 0.4465, 0.5271], ["O", 0.5043, 0.5921, 0.497], ["O", 0.6018, 0.2104, 0.6217], ["O", 0.8954, 0.6466, 0.3936], ["O", 0.9666, 0.1772, 0.6631], ["O", 0.9923, 0.781, 0.4835], ["O", 0.69, 0.6784, 0.5698], ["Al", 0.7913, 0.602, 0.5706], ["O", 0.3282, 0.9613, 0.2197], ["O", 0.217, 0.7712, 0.5826], ["Al", 0.2621, 0.1607, 0.5566], ["Ti", 0.809, 0.2773, 0.4771], ["O", 0.2778, 0.0328, 0.319], ["O", 0.2571, 0.3918, 0.6345], ["O", 0.9376, 0.3269, 0.7632], ["O", 0.5387, 0.8164, 0.4488], ["O", 0.694, 0.159, 0.7637], ["O", 0.6765, 0.2283, 0.3508], ["Al", 0.6115, 0.7905, 0.3934], ["O", 0.935, 0.2475, 0.3638], ["Al", 0.65, 0.2243, 0.2813], ["O", 0.1937, 0.734, 0.4049], ["O", 0.2294, 0.8963, 0.5042], ["O", 0.1391, 0.7921, 0.8236], ["O", 0.7731, 0.3109, 0.2397], ["O", 0.0766, 0.4058, 0.581], ["O", 0.6982, 0.6809, 0.77], ["O", 0.1585, 0.154, 0.6067], ["Ti", 0.2628, 0.9025, 0.3704], ["Al", 0.6095, 0.0575, 0.6217], ["Al", 0.4175, 0.6934, 0.4953], ["O", 0.6664, 0.7166, 0.3377], ["O", 0.5563, 0.2939, 0.8007], ["O", 0.4874, 0.7308, 0.2531], ["O", 0.0266, 0.5804, 0.5054], ["Al", 0.0545, 0.1854, 0.4949], ["O", 0.708, 0.7235, 0.4294], ["Al", 0.6466, 0.5413, 0.7286], ["O", 0.2987, 0.0536, 0.5928], ["O", 0.9499, 0.6298, 0.6826], ["O", 0.2749, 0.4737, 0.7281], ["O", 0.3343, 0.6658, 0.8061], ["O", 0.7849, 0.9156, 0.6256], ["Ti", 0.9068, 0.084, 0.3777], ["O", 0.4608, 0.1009, 0.7185], ["Ti", 0.122, 0.4724, 0.5183], ["Al", 0.0885, 0.7448, 0.537], ["O", 0.6976, 0.1058, 0.4604], ["O", 0.4357, 0.9608, 0.3808], ["Ti", 0.7258, 0.3234, 0.7977], ["O", 0.4373, 0.6826, 0.3641], ["O", 0.851, 0.3389, 0.6752], ["O", 0.7327, 0.8811, 0.5143], ["O", 0.8445, 0.9961, 0.7342], ["O", 0.7157, 0.4279, 0.7174], ["O", 0.1528, 0.0922, 0.5025], ["O", 0.3134, 0.0182, 0.8899], ["O", 0.2749, 0.1901, 0.6973], ["Al", 0.0125, 0.3879, 0.3237], ["O", 0.4944, 0.812, 0.8912], ["Ti", 0.046, 0.6379, 0.358], ["Ti", 0.5761, 0.2765, 0.5584], ["O", 0.2819, 0.0884, 0.7925], ["O", 0.6858, 0.0458, 0.5643], ["Al", 0.9111, 0.0032, 0.6735], ["Al", 0.5073, 0.6551, 0.305], ["Al", 0.4645, 0.8251, 0.8289], ["Al", 0.396, 0.0591, 0.2712], ["Ti", 0.9315, 0.4983, 0.723], ["Al", 0.195, 0.1017, 0.356], ["O", 0.962, 0.7227, 0.5865], ["O", 0.2076, 0.3419, 0.5074], ["Al", 0.7136, 0.3612, 0.6558], ["Al", 0.2756, 0.9525, 0.8284], ["O", 0.1936, 0.8834, 0.6682], ["O", 0.9658, 0.1394, 0.5549], ["O", 0.4416, 0.9329, 0.6193], ["O", 0.0305, 0.3511, 0.2621], ["Al", 0.2982, 0.5584, 0.6193], ["Ti", 0.4786, 0.3611, 0.3235], ["O", 0.7392, 0.3231, 0.5288], ["Al", 0.7378, 0.6434, 0.3775], ["O", 0.4518, 0.8502, 0.5254], ["Al", 0.9002, 0.6023, 0.4643], ["O", 0.1448, 0.5313, 0.3543], ["O", 0.7039, 0.6462, 0.6724], ["Ti", 0.7454, 0.8557, 0.7823], ["O", 0.9628, 0.0881, 0.4413], ["Ti", 0.2776, 0.6288, 0.7327], ["O", 0.8017, 0.3062, 0.8526], ["O", 0.0325, 0.0666, 0.3423], ["O", 0.4205, 0.3221, 0.5471], ["O", 0.7608, 0.5815, 0.5024], ["Al", 0.7659, 0.3981, 0.3717], ["O", 0.7034, 0.4521, 0.6038], ["Al", 0.6868, 0.7012, 0.4983], ["Al", 0.2949, 0.8114, 0.6521], ["O", 0.5934, 0.8731, 0.782], ["O", 0.0811, 0.0245, 0.8973], ["O", 0.4579, 0.4845, 0.2939], ["Al", 0.9692, 0.3387, 0.8359], ["O", 0.0152, 0.9352, 0.664], ["O", 0.7009, 0.9683, 0.3677], ["O", 0.8356, 0.9195, 0.8398], ["O", 0.9079, 0.4662, 0.3307], ["O", 0.183, 0.9885, 0.4075], ["O", 0.6697, 0.0514, 0.682], ["H", 0.102, 0.4031, 0.2384], ["H", 0.4952, 0.8176, 0.249], ["H", 0.8633, 0.323, 0.2378], ["H", 0.2391, 0.9325, 0.2068], ["H", 0.2612, 0.5982, 0.8286], ["H", 0.3196, 0.9631, 0.9163], ["H", 0.5694, 0.8789, 0.9106], ["H", 0.1713, 0.0349, 0.897]]}, "definitions": "The barrier for holes is the channel's valence edge less the insulator's, and that for electrons is the insulator's conduction edge less the channel's. By our own rule, the glass's valence edge passes over one filled level for every 20 anions, which in oxides usually puts it 0.2 to 0.7 eV under the highest, and with nitrogen can put it further. Its conduction edge passes over up to as many empty levels that are spread over fewer than ten atoms.", "run_times": ["r²SCAN and HSE06 on the channel in our DFT code, 2 runs (3 to 12 atoms): 24 to 45 s each on 16 vCPUs (AMD EPYC, Intel Xeon).", "melt, quench and vibrations of the glass with PET-MAD, 6 runs (114 atoms): 2,612 to 3,048 s each on 4 vCPUs (AMD EPYC).", "r²SCAN relaxation of the glass in our DFT code, 6 runs (114 atoms): 104 to 600 s each on 16 vCPUs (AMD EPYC, Intel Xeon).", "levels of the glass in our DFT code, once with HSE06 and twice with dielectric-dependent PBE0, 6 runs (114 atoms): 201 to 953 s each on 16 vCPUs (AMD EPYC).", "melt and quench of the film with PET-MAD, 16 runs (150 atoms): 995 to 2,243 s each on 4 vCPUs (AMD EPYC, Intel Xeon).", "relaxation of the sheet on the film with PET-MAD and D3, 16 runs (186 atoms): 412 to 1,109 s each on 4 vCPUs (AMD EPYC).", "r²SCAN+rVV10 relaxation of the stack in our DFT code, 16 runs (186 atoms): 77 to 430 s each on 16 vCPUs (AMD EPYC, Intel Xeon)."]}